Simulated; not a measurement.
{"material": "Al(001) on TaB(101) (CrB structure)", "family": "metal films on borides", "design": {"metal": "Al(001)", "substrate": "TaB(101)"}, "interface": "Al(001) on TaB(101) (CrB structure)", "metal_structure": "fcc", "model": "A clean film on a clean face, at 0 K. It is strained to a common cell with at least six of its atoms to a layer, and never to a smaller one or a multiple of that, even where the two lattices match, so it usually meets the face at many different sites. The work of adhesion is the work to part them, or twice the metal's surface energy if that is less. The contact angle follows from it by the Young–Dupré equation.", "method": "r²SCAN+rVV10 with PAW at 450 eV, in the DFT code. The learned potential PET-MAD searched for the face's reconstruction and the film's placing, and DFT relaxed the lowest that it found, with the ceramic's lower half held and the film's outer layers rigid. There is no dipole correction. Each material's crystal and surface energy, and an insulator's band edges, were calculated once beforehand, and aren't among this design's timed runs.", "check_against_measurements": {"summary": "The work of adhesion was compared with published wetting, mostly read at second hand (Samsonov 1973, Passerone 2006 and 2007, and others). Nearly all is of liquid drops, whose works were divided by 0.78, the median ratio of the liquids' measured tensions to the calculated surface energies. On 18 pairs, changes were 1.21 J/m² off, against 1.36 for predicting none. All 18 were calculated to wet fully, though 13 were measured at over 90°, perhaps on oxidised faces. Each value is then twice the metal's surface energy, whatever the substrate. With one disputed pair, Cu on TiB₂, the method is no better than predicting no change. The height is unchecked. Those pairs are all on TiB₂, ZrB₂ and HfB₂, so the other borides are unchecked, as are films of Sb, Bi and compounds.", "properties": {"work of adhesion": {"bar": "missed, with an error in a change of 1.21 J/m² where at most 0.45 was allowed, and 55% of signs right where 80% were needed", "least_change_taken_as_resolved": "1.3 J/m²"}}}, "caution": "Some of these results are doubtful; see the notes after them.", "work_of_adhesion_J_per_m2": 2.39, "work_to_part_J_per_m2": 3.24, "work_to_part_before_sides_relax_J_per_m2": 4.06, "work_to_part_by_PET_MAD_J_per_m2": 3.14, "given_back_as_sides_relax_J_per_m2": {"film": 0.61, "ceramic": 0.2}, "contact_angle_degrees": 0, "metal_surface_energy_J_per_m2": 1.2, "ceramic_surface_energy_mean_of_both_faces_J_per_m2": 3.74, "first_layer_above_highest_ceramic_atom_angstrom": 1.56, "first_layer_to_nearest_ceramic_atom": {"Al–Ta": {"least_angstrom": 2.65, "mean_angstrom": 2.78, "film_atoms": 10, "film_atoms_near_the_least": 10, "near_means_within_angstrom": 0.35}, "Al–B": {"least_angstrom": 2.13, "mean_angstrom": 2.3, "film_atoms": 10, "film_atoms_near_the_least": 10, "near_means_within_angstrom": 0.35}}, "in_the_top_angstrom_of_a_cell_of_the_bare_face": "4 B and 2 Ta", "area_angstrom2": 78.7, "film_principal_strains": [0.0184, -0.0285], "angle_as_laid_between_film_shortest_in_plane_bond_and_face_shortest_repeat_degrees": 17.6, "k_mesh": [3, 3, 1], "crystals": ["TaB is indexed in Cmcm, with a = 3.272 Å, b = 8.666 Å, c = 3.150 Å, as DFT relaxed it. It started from the Crystallography Open Database's entry 2310099, which PET-MAD relaxed first."], "structure_relaxed_by_PET_MAD": {"cell_angstrom": [[0.0, 8.666, 0.0], [-9.084, 0.0, 0.0], [0.0, 0.0, 26.909]], "elements": ["Ta", "Ta", "Ta", "Ta", "B", "B", "B", "B", "Ta", "Ta", "Ta", "Ta", "B", "B", "B", "B", "Ta", "Ta", "B", "B", "Ta", "Ta", "B", "B", "Ta", "Ta", "Ta", "Ta", "B", "B", "B", "B", "Ta", "Ta", "Ta", "Ta", "B", "B", "B", "B", "Ta", "Ta", "Ta", "Ta", "B", "B", "B", "B", "Ta", "Ta", "Ta", "Ta", "B", "B", "B", "B", "Ta", "Ta", "Ta", "Ta", "B", "B", "B", "B", "Al", "Al", "Al", "Al", "Al", "Al", "Al", "Al", "Al", "Al", "Al", "Al", "Al", "Al", "Al", "Al", "Al", "Al", "Al", "Al", "Al", "Al", "Al", "Al", "Al", "Al", "Al", "Al", "Al", "Al", "Al", "Al", "Al", "Al", "Al", "Al", "Al", "Al", "Al", "Al"], "positions_angstrom": [[-3.892, 5.607, 5.518], [-8.434, 5.607, 5.518], [-1.621, 7.39, 5.521], [-6.163, 7.39, 5.521], [-3.872, 8.063, 5.5], [-8.414, 8.063, 5.5], [-1.601, 4.934, 5.5], [-6.143, 4.934, 5.5], [-2.706, 1.223, 6.586], [-7.248, 1.223, 6.586], [-0.435, 3.11, 6.587], [-4.977, 3.11, 6.587], [-2.694, 3.743, 6.371], [-7.236, 3.743, 6.371], [-0.422, 0.589, 6.371], [-4.965, 0.589, 6.371], [-3.816, 7.393, 7.738], [-8.359, 7.393, 7.738], [-3.822, 4.866, 7.72], [-8.364, 4.866, 7.72], [-1.546, 5.606, 7.738], [-6.088, 5.606, 7.738], [-1.551, 8.133, 7.721], [-6.093, 8.133, 7.721], [-0.374, 1.262, 8.835], [-4.916, 1.262, 8.835], [-2.645, 3.072, 8.835], [-7.187, 3.072, 8.835], [-0.374, 3.812, 8.835], [-4.916, 3.812, 8.835], [-2.645, 0.522, 8.835], [-7.187, 0.522, 8.835], [-3.76, 5.598, 10.004], [-8.298, 5.598, 10.001], [-1.479, 7.406, 10.002], [-6.028, 7.412, 10.021], [-3.758, 8.134, 10.008], [-8.292, 8.139, 10.018], [-1.485, 4.866, 9.998], [-6.025, 4.872, 10.021], [-2.578, 1.266, 11.069], [-7.115, 1.258, 11.126], [-0.305, 3.064, 11.091], [-4.852, 3.074, 11.108], [-2.579, 3.806, 11.084], [-7.11, 3.815, 11.11], [-0.288, 0.538, 11.122], [-4.847, 0.532, 11.121], [-1.435, 5.572, 12.289], [-5.961, 5.605, 12.363], [-3.682, 7.417, 12.293], [-8.247, 7.42, 12.341], [-1.398, 8.185, 12.22], [-5.948, 8.143, 12.32], [-3.685, 4.83, 12.251], [-8.232, 4.84, 12.216], [-0.229, 1.272, 13.42], [-4.744, 1.28, 13.382], [-2.506, 3.031, 13.301], [-7.068, 3.093, 13.339], [-0.219, 3.706, 13.316], [-4.739, 3.753, 13.376], [-2.457, 0.564, 13.242], [-7.006, 0.595, 13.412], [-6.566, 10.282, 15.493], [-5.459, 7.52, 14.545], [-5.976, 4.865, 15.142], [-4.015, 11.744, 15.519], [-9.981, 12.149, 15.433], [-8.088, 8.0, 15.211], [-8.38, 5.472, 14.338], [-2.538, 9.604, 15.339], [-10.501, 7.419, 14.328], [-12.476, 14.174, 14.411], [-5.499, 12.49, 17.536], [-4.583, 9.788, 17.398], [-3.593, 7.26, 16.795], [-2.683, 4.771, 17.313], [-8.217, 11.612, 17.411], [-7.365, 8.982, 17.559], [-6.31, 6.503, 17.249], [-10.945, 10.757, 17.579], [-10.083, 8.126, 17.21], [-9.029, 5.584, 17.079], [-6.416, 10.756, 19.415], [-5.507, 8.157, 19.415], [-4.599, 5.557, 19.415], [-3.69, 11.623, 19.415], [-9.141, 9.89, 19.415], [-8.233, 7.29, 19.415], [-7.324, 4.69, 19.415], [-2.782, 9.023, 19.415], [-10.958, 6.423, 19.415], [-10.05, 12.49, 19.415], [-5.507, 12.49, 21.409], [-4.599, 9.89, 21.409], [-3.69, 7.29, 21.409], [-2.782, 4.69, 21.409], [-8.233, 11.623, 21.409], [-7.324, 9.023, 21.409], [-6.416, 6.424, 21.409], [-10.958, 10.757, 21.409], [-10.05, 8.157, 21.409], [-9.141, 5.557, 21.409]]}, "structure_relaxed_by_DFT": {"cell_angstrom": [[0.0, 8.666, 0.0], [-9.084, 0.0, 0.0], [0.0, 0.0, 26.909]], "elements": ["Ta", "Ta", "Ta", "Ta", "B", "B", "B", "B", "Ta", "Ta", "Ta", "Ta", "B", "B", "B", "B", "Ta", "Ta", "B", "B", "Ta", "Ta", "B", "B", "Ta", "Ta", "Ta", "Ta", "B", "B", "B", "B", "Ta", "Ta", "Ta", "Ta", "B", "B", "B", "B", "Ta", "Ta", "Ta", "Ta", "B", "B", "B", "B", "Ta", "Ta", "Ta", "Ta", "B", "B", "B", "B", "Ta", "Ta", "Ta", "Ta", "B", "B", "B", "B", "Al", "Al", "Al", "Al", "Al", "Al", "Al", "Al", "Al", "Al", "Al", "Al", "Al", "Al", "Al", "Al", "Al", "Al", "Al", "Al", "Al", "Al", "Al", "Al", "Al", "Al", "Al", "Al", "Al", "Al", "Al", "Al", "Al", "Al", "Al", "Al", "Al", "Al", "Al", "Al"], "positions_angstrom": [[-3.892, 5.607, 5.518], [-8.434, 5.607, 5.518], [-1.621, 7.39, 5.521], [-6.163, 7.39, 5.521], [-3.872, 8.063, 5.5], [-8.414, 8.063, 5.5], [-1.601, 4.934, 5.5], [-6.143, 4.934, 5.5], [-2.706, 1.223, 6.586], [-7.248, 1.223, 6.586], [-0.435, 3.11, 6.587], [-4.977, 3.11, 6.587], [-2.694, 3.743, 6.371], [-7.236, 3.743, 6.371], [-0.422, 0.589, 6.371], [-4.965, 0.589, 6.371], [-3.816, 7.393, 7.738], [-8.359, 7.393, 7.738], [-3.822, 4.866, 7.72], [-8.364, 4.866, 7.72], [-1.546, 5.606, 7.738], [-6.088, 5.606, 7.738], [-1.551, 8.133, 7.721], [-6.093, 8.133, 7.721], [-0.374, 1.262, 8.835], [-4.916, 1.262, 8.835], [-2.645, 3.072, 8.835], [-7.187, 3.072, 8.835], [-0.374, 3.812, 8.835], [-4.916, 3.812, 8.835], [-2.645, 0.522, 8.835], [-7.187, 0.522, 8.835], [-3.755, 5.597, 10.002], [-8.294, 5.598, 9.996], [-1.477, 7.405, 9.997], [-6.024, 7.411, 10.015], [-3.756, 8.138, 10.006], [-8.288, 8.142, 10.014], [-1.48, 4.858, 9.996], [-6.022, 4.866, 10.016], [-2.562, 1.268, 11.066], [-7.1, 1.263, 11.121], [-0.289, 3.055, 11.089], [-4.839, 3.07, 11.104], [-2.564, 3.811, 11.079], [-7.097, 3.819, 11.102], [-0.276, 0.531, 11.115], [-4.834, 0.524, 11.115], [-1.419, 5.566, 12.269], [-5.958, 5.598, 12.328], [-3.676, 7.42, 12.276], [-8.234, 7.426, 12.317], [-1.387, 8.174, 12.216], [-5.935, 8.143, 12.321], [-3.668, 4.838, 12.26], [-8.223, 4.846, 12.216], [-0.215, 1.264, 13.4], [-4.733, 1.28, 13.36], [-2.488, 3.022, 13.28], [-7.052, 3.093, 13.321], [-0.209, 3.712, 13.312], [-4.716, 3.77, 13.363], [-2.444, 0.551, 13.236], [-6.986, 0.593, 13.411], [-6.541, 10.323, 15.491], [-5.382, 7.523, 14.569], [-5.927, 4.852, 15.108], [-3.962, 11.752, 15.516], [-10.006, 12.198, 15.42], [-8.049, 8.025, 15.168], [-8.325, 5.48, 14.332], [-2.611, 9.518, 15.34], [-10.446, 7.41, 14.314], [-12.411, 14.187, 14.424], [-5.509, 12.49, 17.494], [-4.603, 9.844, 17.371], [-3.668, 7.289, 17.081], [-2.702, 4.758, 17.306], [-8.234, 11.598, 17.356], [-7.353, 8.994, 17.521], [-6.398, 6.456, 17.218], [-10.956, 10.76, 17.5], [-10.069, 8.144, 17.18], [-9.078, 5.582, 17.121], [-6.416, 10.753, 19.344], [-5.508, 8.153, 19.344], [-4.599, 5.553, 19.344], [-3.691, 11.62, 19.344], [-9.141, 9.886, 19.344], [-8.233, 7.286, 19.344], [-7.324, 4.687, 19.344], [-2.782, 9.02, 19.344], [-10.958, 6.42, 19.344], [-10.05, 12.486, 19.344], [-5.508, 12.486, 21.339], [-4.599, 9.886, 21.339], [-3.691, 7.287, 21.339], [-2.782, 4.687, 21.339], [-8.233, 11.62, 21.339], [-7.324, 9.02, 21.339], [-6.416, 6.42, 21.339], [-10.958, 10.753, 21.339], [-10.05, 8.153, 21.339], [-9.141, 5.553, 21.339]]}, "work_of_adhesion_is_capped": "The calculated work to part is larger than the metal's own work of cohesion, so the work of adhesion is the latter. The work to part is the interface's, and a margin of under about 0.1 J/m² doesn't settle which would break first.", "notes_on_the_results": {"warnings": ["The first layer's atoms have moved sideways against one another by 1.3 Å in rms, so that layer has turned or rearranged under the rest of the film, and the results are for that structure. In PET-MAD this placing takes 3.14 J/m² to part, against a median of 2.97 for all 16.", "Relaxed from where they part, the two sides would give 3.51 J/m². The work to part is less, since a side lies lower when it's relaxed as it was first made."]}, "run_times": ["search of a film's placings with PET-MAD (104 atoms): 89 s on 16 vCPUs (Intel Xeon).", "r²SCAN+rVV10 relaxation of a slab, 5 runs (40 to 104 atoms): 59 to 792 s each on 16 vCPUs (AMD EPYC, Intel Xeon)."]}